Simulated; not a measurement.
{"title": "Ligand exchange on a hydrogen-ended face, on Si(100)-(2×1), with one H on each dimer atom: SiH₃Me binds at Si–H and loses H as H₂", "sort": "ligand exchange on a hydrogen-ended face", "process": "Steps of this sort occur in a precursor's half-cycle of atomic layer deposition. These molecules and this surface are one of many combinations that were calculated for comparison, and need not be a working process.", "equation": "Si–H* + SiH₃Me → Si–SiH₂Me* + H₂", "notation": "A star marks what is bound to the surface. Me is methyl.", "surface": "Si(100)-(2×1), with one H on each dimer atom", "molecules": ["SiH₃Me, methylsilane", "H₂, hydrogen"], "series": [{"series": "on several surfaces: SiH₃Me binds at X–H and loses H as H₂", "what_changes": "the surface", "here": "Si(100)-(2×1), with one H on each dimer atom"}, {"series": "on Si(100)-(2×1), with one H on each dimer atom: SiMeL₃ binds at Si–H and loses L as HL", "what_changes": "the ligand L", "here": "H"}, {"series": "on Si(100)-(2×1), with one H on each dimer atom: a precursor of Si binds at Si–H and loses H as H₂", "what_changes": "the rest of the precursor", "here": "SiH₃Me"}], "method": {"slab": "The slab was cut from the bulk crystal, with 7 atomic layers and an H-capped back. The lowest 2 layers and their H are held. The cell has r²SCAN+rVV10's own lattice constants. This is the flat monohydride, whereas a wafer that was last cleaned in HF is rougher and richer in H. For this record DFT relaxed all but the 32 held atoms of the slab's 80 (Si₅₆H₂₄), in a periodic cell of 10.87 by 10.87 Å at 90° (1.18 nm²) that is 27.5 Å high. Any DFT that went into making the slab beforehand, as for its lattice constants, was done in our DFT code, another plane-wave PAW code.", "dft": "Plane-wave PAW DFT in VASP 6.6.1, with a cutoff of 500 eV, a 2×2 mesh of k-points shifted from Γ by 0.5 and 0.5 of a step, Gaussian smearing of 0.01 eV and a dipole correction. Each gas is one molecule in a box, at the same cutoff. The PAW datasets are VASP's C_GW_new, H_GW and Si, whose projectors are applied in real space on slabs. Structures were converged on r²SCAN+rVV10's own forces, to 0.03 eV/Å unless a doubt says otherwise, by our optimiser, in which a learned potential only chooses the next point. Each energy is then a single point from a fresh start, with its total moment held at a whole number. Where a closed shell on a slab had orbitals that polarise easily, or a narrow gap, a start with opposed moments was tried too, and a triplet if that won, if the gap was narrow or, in r²SCAN+rVV10, if one atom had filled and empty levels close together. A molecule with a small gap was tried at other total moments. Other methods began from r²SCAN+rVV10's moments, and on a slab kept an open shell's total. The lowest state is given, and that search can miss a lower one. The values in HSE06-D3(BJ), rev-vdW-DF2 and RPBE are such single points on r²SCAN+rVV10's structures, and not those methods' own minima or saddles. RPBE has no dispersion term, so can put a state that dispersion binds, as it does a large adsorbed molecule, far too high. Short launches in RPBE start each run, seed its spins, and print the charges of r²SCAN+rVV10's orbitals, which they then hold still. Their energies and forces, of which VASP can warn, aren't used.", "search": "Paths were searched with the potential PET-MAD (PET-MAD-S 1.6, learned from r²SCAN without spin), with D3(BJ) added. From 2 choices of reacting atoms it relaxed 224 poses with the bonds half made, tried to climb from 33 of them to saddles, and drove the bonds from 20 other starts, and found 18 paths, repeats included. A second learned potential made 177 further searches for saddles and relaxed 200 poses of the adsorbed gas. The path that is given began as the second potential's proposal. 10 of the lowest paths were then tried in DFT. The record gives one that runs downhill from the gas if there is one, and otherwise the lowest, preferring those without side reactions. Each saddle has a negative curvature in DFT, and was followed down on both sides. A lower path, or another reaction altogether, may exist. Any barrier between the gas and the path's start wasn't searched for in DFT.", "clusters": "A value “on a cluster” is the slab's in HSE06-D3(BJ), plus the named method's less HSE06-D3(BJ)'s on CH16Si5, which is cut from each structure around the reacting atoms, with H on its 8 cut bonds. A gas is its own cluster. Those runs are PySCF's, all-electron and scalar-relativistic (X2C), with density fitting and no counterpoise correction. The functionals are in x2c-TZVPPall with added diffuse functions, and the VV10 and rVV10 terms are evaluated on densities that were converged without them. CCSD(T) is on restricted Hartree–Fock orbitals in x2c-TZVPPall, with a frozen core, and without the empty natural orbitals that MP2 and HSE06 hardly fill. MP2 adds those orbitals and the step to x2c-QZVPPall with diffuse functions, without extrapolating. Whatever the cluster leaves out, such as most of a molecule's binding by dispersion, stays the hybrid's. As a test of the cut, the change from r²SCAN+rVV10 to HSE06-D3(BJ) in the barrier differs by 0.04 eV between cluster and slab, or 2% of that value. In six other cases, ωB97M-V's values on a cluster lay a mean 0.07 eV (6%) from its values on the whole slab in our DFT code, mostly binding more, and 0.19 eV (25%) for one adsorption.", "zero_point_terms": "They are harmonic, from the vibrations of 14 atoms at and around the reacting bonds, with all the others held. Each is for r²SCAN+rVV10's own states, and needn't suit a method whose value is between others. DFT's are from central differences of 0.03 Å, which soften the turning of an X–H, so that a free H₂'s or HF's reads up to about 200i cm⁻¹. "}, "known_errors": ["This sort of step hasn't been checked against measurements. Where 17 of our saddles' energies from the gas were set against experiments, mostly for small molecules on silicon and metals, r²SCAN+rVV10 was off by 0.38 eV on average (70% of their mean size), and too low in 16. On the same structures the error was 0.30 eV (55%) in rev-vdW-DF2, 0.28 eV (51%) in RPBE. These checks, and any counts of repeated searches, are from calculations in our DFT code, another code. On our DFT code's structures for 81 cases, VASP's barriers and energies differed from that code's by a mean 0.016 eV in r²SCAN+rVV10 (1.4% of their mean size), by 0.009 eV or less in HSE06-D3(BJ) and RPBE (under 1%), and by 0.031 eV in rev-vdW-DF2 (3%). In the 38 quickest of 64 cases that were repeated whole, r²SCAN+rVV10's values differed by a median 0.013 eV (1%). But three of those searches ended with another path or site, and had values up to fourfold, or 1.5 eV, apart.", "In 97 random steps of this kind, searched with one potential, a second search with twice the tries found a path more than 0.1 eV lower, or one with no barrier, in 16, where barriers averaged 0.9 eV. Three slower ones hadn't ended, and neither search can find a mechanism that wasn't among its routes.", "In our DFT code, a finer k-mesh moved barriers and reaction energies by under 0.01 eV on average (under 1%), and by 0.17 eV at most.", "Energies are electronic ones, extrapolated to no smearing, with no zero-point, thermal or entropy terms and no spin–orbit coupling. They hold for this slab and coverage, and the slab's size wasn't varied for this case."], "doubts": ["Some of these results are doubtful; see the notes after them."], "reacting_bonds": {"site_and_mechanism": "at a SiH bonded to three Si, with that group's own hydrogen", "bonds_to_form": ["H79–H83", "Si81–Si55"], "bonds_to_break": ["Si55–H79", "Si81–H83"]}, "outcome": "One saddle was found on the path.", "values": [{"quantity": "barrier", "definition": "The energy of the saddle less that of the path's start.", "eV": {"r²SCAN+rVV10": 2.42, "CCSD(T) on a cluster": 2.77, "HSE06-D3(BJ)": 2.39, "rev-vdW-DF2": 2.34, "RPBE": 2.64, "ωB97M-V on a cluster": 2.74}, "agreement": "The slab's 3 methods with dispersion span 0.08 eV, or 3% of r²SCAN+rVV10's value.", "zero_point_term_to_add_eV": {"r²SCAN+rVV10": -0.05}}, {"quantity": "saddle's energy from the gas", "definition": "The energy of the saddle less that of the reactants apart. It's negative where the saddle lies below the gas's level.", "eV": {"r²SCAN+rVV10": 2.2, "CCSD(T) on a cluster": 2.46, "HSE06-D3(BJ)": 2.06, "rev-vdW-DF2": 2.08, "RPBE": 2.81, "ωB97M-V on a cluster": 2.42}, "agreement": "The slab's 3 methods with dispersion agree on the sign, and span 0.14 eV, or 6% of r²SCAN+rVV10's value. RPBE, without dispersion, has the same sign as r²SCAN+rVV10.", "zero_point_term_to_add_eV": {"r²SCAN+rVV10": -0.05}}, {"quantity": "reverse barrier", "definition": "The energy of the saddle less that of the path's end.", "eV": {"r²SCAN+rVV10": 2.44, "CCSD(T) on a cluster": 2.72, "HSE06-D3(BJ)": 2.44, "rev-vdW-DF2": 2.41, "RPBE": 2.57, "ωB97M-V on a cluster": 2.64}, "agreement": "The slab's 3 methods with dispersion span 0.03 eV, or 1% of r²SCAN+rVV10's value.", "zero_point_term_to_add_eV": {"r²SCAN+rVV10": 0.04}}, {"quantity": "largest rise", "definition": "Each method's own largest rise from one state to a later one, between the reactants and the products, among the states that it calculated. In r²SCAN+rVV10 it's from the path's start to the saddle.", "eV": {"r²SCAN+rVV10": 2.42, "CCSD(T) on a cluster": 2.77, "HSE06-D3(BJ)": 2.39, "rev-vdW-DF2": 2.34, "RPBE": 2.81, "ωB97M-V on a cluster": 2.74}, "agreement": "The slab's 3 methods with dispersion span 0.08 eV, or 3% of r²SCAN+rVV10's value.", "zero_point_term_to_add_eV": {"r²SCAN+rVV10": -0.05}}, {"quantity": "adsorption energy", "definition": "The energy of the path's start less that of the reactants apart. It's negative where the gas binds, before it reacts. Only places near the reacting sites were searched.", "eV": {"r²SCAN+rVV10": -0.22, "CCSD(T) on a cluster": -0.31, "HSE06-D3(BJ)": -0.33, "rev-vdW-DF2": -0.26, "RPBE": 0.17, "ωB97M-V on a cluster": -0.31}, "agreement": "The slab's 3 methods with dispersion agree on the sign, and span 0.11 eV, or 50% of r²SCAN+rVV10's value. RPBE, without dispersion, has the opposite sign to r²SCAN+rVV10.", "zero_point_term_to_add_eV": {"r²SCAN+rVV10": 0.01}}, {"quantity": "reaction energy", "definition": "The energy of the products apart less that of the reactants apart. It's negative where the step releases energy. The surface after was relaxed from this path's end, and may not be in its lowest form.", "eV": {"r²SCAN+rVV10": -0.19, "CCSD(T) on a cluster": -0.2, "HSE06-D3(BJ)": -0.31, "rev-vdW-DF2": -0.28, "RPBE": 0.11, "ωB97M-V on a cluster": -0.15}, "agreement": "The slab's 3 methods with dispersion agree on the sign, and span 0.12 eV, or 63% of r²SCAN+rVV10's value. RPBE, without dispersion, has the opposite sign to r²SCAN+rVV10.", "zero_point_term_to_add_eV": {"r²SCAN+rVV10": -0.12}}, {"quantity": "reaction energy before anything leaves", "definition": "The energy of the path's end less that of the reactants apart.", "eV": {"r²SCAN+rVV10": -0.24, "CCSD(T) on a cluster": -0.26, "HSE06-D3(BJ)": -0.38, "rev-vdW-DF2": -0.33, "RPBE": 0.24, "ωB97M-V on a cluster": -0.21}, "agreement": "The slab's 3 methods with dispersion agree on the sign, and span 0.14 eV, or 58% of r²SCAN+rVV10's value. RPBE, without dispersion, has the opposite sign to r²SCAN+rVV10.", "zero_point_term_to_add_eV": {"r²SCAN+rVV10": -0.09}}, {"quantity": "desorption energy of what leaves", "definition": "The energy of the products apart less that of the path's end. It includes the surface's relaxation afterwards, and no barrier to it was searched for.", "eV": {"r²SCAN+rVV10": 0.04, "CCSD(T) on a cluster": 0.06, "HSE06-D3(BJ)": 0.07, "rev-vdW-DF2": 0.05, "RPBE": -0.13, "ωB97M-V on a cluster": 0.06}, "agreement": "The slab's 3 methods with dispersion agree on the sign, and span 0.03 eV. RPBE, without dispersion, has the opposite sign to r²SCAN+rVV10.", "zero_point_term_to_add_eV": {"r²SCAN+rVV10": -0.03}}], "rate_constants": {"about": "log₁₀ of rates in s⁻¹ over one saddle at one site, by harmonic transition-state theory. Each takes its method's energies, and r²SCAN+rVV10's quantum vibrations of the atoms that the zero-point terms cover, with those under 50 cm⁻¹ raised to that. The spread is that of the methods with dispersion. It isn't the whole error, since tunnelling, other paths, anharmonic motion and the other atoms' entropy are left out. None is given where a barrier is too low for the theory, or from a molecule that the method binds by under 3kT. They haven't been checked against measurements, and aren't rates of growth or etching.", "tables": [{"of": "From the gas over the saddle. It's for a free site and an ideal gas at 1 Torr, and holds while adsorbed molecules mostly desorb again. None is given where they would mostly fill the site.", "rates": [{"celsius": 100, "log10_per_second": {"r²SCAN+rVV10": -27.4, "CCSD(T) on a cluster": -30.9, "HSE06-D3(BJ)": -25.5, "rev-vdW-DF2": -25.8, "RPBE": -35.7, "ωB97M-V on a cluster": -30.5}, "spread_in_decades": 5.4}, {"celsius": 200, "log10_per_second": {"r²SCAN+rVV10": -21.2, "CCSD(T) on a cluster": -23.9, "HSE06-D3(BJ)": -19.7, "rev-vdW-DF2": -19.9, "RPBE": -27.6, "ωB97M-V on a cluster": -23.5}, "spread_in_decades": 4.2}, {"celsius": 300, "log10_per_second": {"r²SCAN+rVV10": -17.0, "CCSD(T) on a cluster": -19.3, "HSE06-D3(BJ)": -15.8, "rev-vdW-DF2": -16.0, "RPBE": -22.4, "ωB97M-V on a cluster": -19.0}, "spread_in_decades": 3.5}, {"celsius": 400, "log10_per_second": {"r²SCAN+rVV10": -14.1, "CCSD(T) on a cluster": -16.1, "HSE06-D3(BJ)": -13.1, "rev-vdW-DF2": -13.2, "RPBE": -18.7, "ωB97M-V on a cluster": -15.8}, "spread_in_decades": 3.0}]}, {"of": "From the path's start over the saddle. The molecule can desorb instead, so this doesn't rank gases by how readily they react.", "rates": [{"celsius": 100, "log10_per_second": {"r²SCAN+rVV10": -20.3, "CCSD(T) on a cluster": -25.1, "HSE06-D3(BJ)": -19.9, "rev-vdW-DF2": -19.2, "RPBE": null, "ωB97M-V on a cluster": -24.5}, "spread_in_decades": 5.9}, {"celsius": 200, "log10_per_second": {"r²SCAN+rVV10": -13.6, "CCSD(T) on a cluster": -17.3, "HSE06-D3(BJ)": -13.3, "rev-vdW-DF2": -12.7, "RPBE": null, "ωB97M-V on a cluster": -16.9}, "spread_in_decades": 4.6}, {"celsius": 300, "log10_per_second": {"r²SCAN+rVV10": -9.2, "CCSD(T) on a cluster": -12.3, "HSE06-D3(BJ)": -9.0, "rev-vdW-DF2": -8.5, "RPBE": null, "ωB97M-V on a cluster": -12.0}, "spread_in_decades": 3.8}, {"celsius": 400, "log10_per_second": {"r²SCAN+rVV10": -6.2, "CCSD(T) on a cluster": -8.8, "HSE06-D3(BJ)": -6.0, "rev-vdW-DF2": -5.5, "RPBE": null, "ωB97M-V on a cluster": -8.5}, "spread_in_decades": 3.3}]}]}, "notes": ["A separate search over sites and conformers found no product of this equation alone that lies more than 0.05 eV below this path's.", "HSE06-D3(BJ)'s exact exchange is on VASP's coarser grid (PRECFOCK = Fast). "], "states": {"about": "All of these are r²SCAN+rVV10's, unless a key names another method. An atom's number is its place in the cell, and a bonded neighbour is any atom within about 1.3 times the sum of the covalent radii, which at a saddle can be a mere contact. Energies count from the surface before the step, with any arriving gas far away. An imaginary wavenumber is from DFT's curvature along a direction that the optimiser's model gave, so its size is roughly a lower limit. Stiff vibrations are the harmonic ones above 1300 cm⁻¹, of the atoms around the reacting bonds alone. A slab's gap and edges are those of the whole thin slab at its k-points, surface states and underside included, so they aren't the material's own. Those points omit Γ, so they can overstate even the slab's gap, and serve only to compare states. Where a molecule has no bound empty level, its LUMO is a state of its box. The dipole is the whole cell's, and is positive where its positive end is on top. Bader's charges are left out where their basins were doubtful, and on a slab with covalent bonds between like atoms, where their signs can mislead. Hirshfeld's are on another scale, and are usually several times smaller. ", "in_order": [{"state": "the surface before the step", "is": "a minimum", "lengths_Å": {"Si55–H79": 1.49}, "stiff_vibrations_per_cm": [2153, 2159], "bonded_neighbours_Å": {"Si55": "H79 1.49, Si47 2.35, Si42 2.36, Si54 2.41", "H79": "Si55 1.49"}, "hirshfeld_charges_e": {"Si55": 0.07, "H79": -0.07}, "gap_eV": {"r²SCAN+rVV10": 1.69, "HSE06-D3(BJ)": 2.12}, "band_edges_from_the_vacuum_eV": {"r²SCAN+rVV10": {"highest_filled": -5.25, "lowest_empty": -3.56}, "HSE06-D3(BJ)": {"highest_filled": -5.5, "lowest_empty": -3.38}}, "dipole_e_Å": 0.04}, {"state": "the arriving gas", "is": "a molecule of SiCH₆", "lengths_Å": {"Si81–H83": 1.48}, "stiff_vibrations_per_cm": [1450, 1450, 2213, 2215, 2215, 3028, 3112, 3113], "bonded_neighbours_Å": {"Si81": "H84 1.48, H82 1.48, H83 1.48, C85 1.87", "H83": "Si81 1.48"}, "hirshfeld_charges_e": {"Si81": 0.32, "H83": -0.08}, "homo_lumo_gap_eV": {"r²SCAN+rVV10": 8.03, "HSE06-D3(BJ)": 8.33}}, {"state": "the path's start", "is": "a minimum", "energy_eV": -0.22, "lengths_Å": {"H79–H83": 3.14, "Si81–Si55": 4.29, "Si55–H79": 1.49, "Si81–H83": 1.49}, "bonded_neighbours_Å": {"Si55": "H79 1.49, Si47 2.35, Si42 2.36, Si54 2.40", "H79": "Si55 1.49", "Si81": "H83 1.49, H82 1.49, H84 1.49, C85 1.87", "H83": "Si81 1.49"}, "hirshfeld_charges_e": {"Si55": 0.07, "H79": -0.07, "Si81": 0.3, "H83": -0.08}, "gap_eV": {"r²SCAN+rVV10": 1.69, "HSE06-D3(BJ)": 2.12}, "dipole_e_Å": 0.1}, {"state": "the saddle", "is": "a saddle", "energy_eV": 2.2, "lengths_Å": {"H79–H83": 1.14, "Si81–Si55": 2.65, "Si55–H79": 1.87, "Si81–H83": 1.7}, "angles_deg": {"Si55–H79–H83": 170, "Si81–H83–H79": 67, "H79–Si55–Si81": 38, "H83–Si81–Si55": 84}, "imaginary_wavenumber_per_cm": 1329, "bonded_neighbours_Å": {"Si55": "H79 1.87, Si47 2.35, Si42 2.35, Si54 2.41, Si81 2.65", "H79": "Si81 1.64, Si55 1.87", "Si81": "H82 1.49, H84 1.54, H79 1.64, H83 1.70, C85 1.86, Si55 2.65", "H83": "Si81 1.70"}, "hirshfeld_charges_e": {"Si55": 0.03, "H79": 0.0, "Si81": 0.28, "H83": -0.06}, "gap_eV": {"r²SCAN+rVV10": 1.69, "HSE06-D3(BJ)": 2.11}, "dipole_e_Å": 0.14}, {"state": "the path's end", "is": "a minimum", "energy_eV": -0.24, "lengths_Å": {"H79–H83": 0.75, "Si81–Si55": 2.35, "Si55–H79": 3.61, "Si81–H83": 3.53}, "bonded_neighbours_Å": {"Si55": "Si81 2.35, Si42 2.36, Si47 2.36, Si54 2.42", "H79": "H83 0.75", "Si81": "H82 1.49, H84 1.49, C85 1.87, Si55 2.35", "H83": "H79 0.75"}, "hirshfeld_charges_e": {"Si55": 0.01, "H79": -0.01, "Si81": 0.24, "H83": 0.0}, "gap_eV": {"r²SCAN+rVV10": 1.69, "HSE06-D3(BJ)": 2.12}, "dipole_e_Å": 0.13}, {"state": "the surface after the step", "is": "a minimum", "lengths_Å": {"Si81–Si55": 2.34}, "stiff_vibrations_per_cm": [1440, 1442, 2151, 2172, 2182, 3023, 3107, 3114], "bonded_neighbours_Å": {"Si55": "Si81 2.34, Si42 2.36, Si47 2.36, Si54 2.41", "Si81": "H82 1.49, H84 1.49, C85 1.87, Si55 2.34"}, "hirshfeld_charges_e": {"Si55": 0.01, "Si81": 0.24}, "gap_eV": {"r²SCAN+rVV10": 1.69, "HSE06-D3(BJ)": 2.12}, "band_edges_from_the_vacuum_eV": {"r²SCAN+rVV10": {"highest_filled": -5.09, "lowest_empty": -3.4}, "HSE06-D3(BJ)": {"highest_filled": -5.36, "lowest_empty": -3.23}}, "dipole_e_Å": 0.15}, {"state": "the leaving gas", "is": "a molecule of H₂", "lengths_Å": {"H79–H83": 0.74}, "stiff_vibrations_per_cm": [4378], "bonded_neighbours_Å": {"H79": "H83 0.74", "H83": "H79 0.74"}, "hirshfeld_charges_e": {"H79": 0.0, "H83": 0.0}, "homo_lumo_gap_eV": {"r²SCAN+rVV10": 10.86, "HSE06-D3(BJ)": 11.46}}]}, "structures": {"about": "Positions in Å of the reacting groups and the atoms that hold them, with the vacuum along +z. The slab is periodic in its plane, so two bonded atoms may be printed a cell apart. The minima and saddles are r²SCAN+rVV10's.", "the path's start": "Si42 6.87 9.43 13.73; Si47 9.60 12.15 13.72; Si54 10.37 8.65 14.93; Si55 8.68 10.35 14.93; H79 8.33 10.73 16.33; Si81 5.71 11.09 17.95; H82 4.35 11.33 18.48; H83 6.17 9.75 18.39; H84 5.63 11.07 16.46; C85 6.89 12.41 18.56; H86 6.89 12.44 19.65; H87 7.91 12.21 18.23; H88 6.60 13.40 18.19", "the saddle": "Si42 6.88 9.43 13.70; Si47 9.59 12.16 13.71; Si54 10.37 8.65 14.93; Si55 8.67 10.36 14.91; H79 8.31 10.48 16.75; Si81 7.23 11.72 16.67; H82 5.92 11.10 16.99; H83 7.93 10.66 17.81; H84 6.97 12.31 15.28; C85 7.94 13.16 17.62; H86 7.54 13.20 18.63; H87 9.03 13.05 17.69; H88 7.73 14.10 17.11", "the path's end": "Si42 6.88 9.43 13.69; Si47 9.59 12.15 13.73; Si54 10.34 8.68 14.95; Si55 8.63 10.38 14.96; H79 10.97 10.53 17.71; Si81 7.65 11.06 16.99; H82 7.95 10.09 18.08; H83 10.95 11.04 18.26; H84 6.18 11.00 16.74; C85 8.10 12.80 17.50; H86 7.46 13.14 18.32; H87 9.14 12.88 17.82; H88 7.96 13.50 16.66"}, "notes_on_the_results": {"doubts": ["Another proposed path, which might be lower, came to nothing in DFT. A fragment took another site first.", "DFT gives the path's end an imaginary vibration, of 207i cm⁻¹, so it may be no true minimum."]}, "run_times": ["search for the step's paths with the learned potential PET-MAD and D3(BJ) (88 atoms): 2,803 s on 16 vCPUs (AMD EPYC).", "first guesses at the step's saddles with the learned potential PET-MAD and D3(BJ) (88 atoms): 307 s on 16 vCPUs (AMD EPYC).", "searches for saddles and their ends with a learned potential, and not DFT, 3 runs (88 atoms): 30 to 217 s each on one shared H100.", "relaxations with a learned potential, and not DFT, 2 runs (86 to 88 atoms): 25 to 37 s each on one shared H100.", "checks of the proposed structures with the learned potential PET-MAD and D3(BJ), 2 runs (88 atoms): 21 to 150 s each on 8 vCPUs (AMD EPYC).", "search for the lowest product with the learned potential PET-MAD and D3(BJ) (88 atoms): 155 s on 16 vCPUs (AMD EPYC).", "single points of a molecule or a capped cluster in HSE06-D3(BJ), ωB97M-V, r²SCAN+rVV10, in a triple-zeta basis, in PySCF, 7 runs (2 to 22 atoms): 5 to 171 s each on 8 vCPUs (AMD EPYC).", "CCSD(T) of a molecule or a capped cluster in a triple-zeta basis, with MP2 in a quadruple-zeta one, in PySCF, 7 runs (2 to 22 atoms): 4 to 384 s each on 8 vCPUs (AMD EPYC)."]}